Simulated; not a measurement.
{"formula": "Ca2MnPd4As3", "space_group": "P-4m2", "property": "electric field gradients and quadrupole couplings", "method": {"name": "r²SCAN", "program": "dft", "known_error": "In our tests on 74 crystals, none a known magnet or with a U, 83 quadrupole couplings lay typically 10% from the measured ones, but small ones can be far off, and in four salts with nearly degenerate d orbitals Fe's Mössbauer splittings were mostly 1.6 to 3 times too large."}, "notes": ["The gradients are for atoms at rest. Vzz is the tensor's principal value of largest size. A coupling is the size of eQVzz/h, for the isotope's tabulated quadrupole moment Q (Stone, IAEA, INDC(NDS)-0833, 2021). A site's number counts its element's sites in the structure's order.", "The gradients are those of the magnetic state, whose order, uneven filling of the orbitals or slight distortion can give a site a gradient or an asymmetry that the structure's symmetry forbids. Where it makes a site's atoms differ, the largest is given. An NQR line leaves out the hyperfine field of that order, which would split it.", "The remaining notes are on the crystal's structure and ground state.", "r²SCAN can give a metal moments that are too large, or that the real one lacks, and can choose the wrong order."], "caution": "Some of these results are doubtful; see the notes after them.", "values": {"sites": {"Ca": {"Vzz_1e21_V_per_m2": -0.94, "asymmetry": 0.92, "isotope": "43Ca", "quadrupole_coupling_size_MHz": 0.928, "highest_NQR_line_MHz": 0.181}, "Mn": {"Vzz_1e21_V_per_m2": 1.07, "asymmetry": 0.0, "isotope": "55Mn", "quadrupole_coupling_size_MHz": 8.51, "highest_NQR_line_MHz": 2.55}, "Pd1": {"Vzz_1e21_V_per_m2": null}, "Pd2": {"Vzz_1e21_V_per_m2": null}, "Pd3": {"Vzz_1e21_V_per_m2": null}, "As1": {"Vzz_1e21_V_per_m2": 2.8, "asymmetry": 0.0, "Vzz_axis": "along c", "isotope": "75As", "quadrupole_coupling_size_MHz": 21.1, "highest_NQR_line_MHz": 10.5}, "As2": {"Vzz_1e21_V_per_m2": -0.48, "asymmetry": 0.08, "Vzz_axis": "along c (towards a neighbouring Pd)", "isotope": "75As", "quadrupole_coupling_size_MHz": 3.57, "highest_NQR_line_MHz": 1.79}}}, "structure": {"cell": {"a": 4.16, "c": 10.873}, "sites": [["Ca", "2g", 0, 0.5, 0.2627], ["Mn", "1a", 0, 0, 0], ["Pd", "1c", 0.5, 0.5, 0.5], ["Pd", "1d", 0, 0, 0.5], ["Pd", "2g", 0, 0.5, 0.8581], ["As", "1b", 0.5, 0.5, 0], ["As", "2g", 0, 0.5, 0.6354]], "relaxed_in": "r²SCAN", "starting_structure": "a calculated one from the Alexandria database"}, "ground_state": {"method": "r²SCAN", "program": "dft", "energy_above_hull_meV_per_atom": 79, "magnetic_order": "antiferromagnetic"}, "notes_on_the_results": {"notes": ["In 10²¹ V/m², Vzz comes out as +2.34 (asymmetry 0.00) at Pd1, +2.68 (asymmetry 0.00) at Pd2 and +11.4 (asymmetry 0.08) at Pd3. That isn't given as a value, since it's what is left of large parts that cancel, on which our codes have disagreed.", "At As1, a coarser mesh of k-points changes the gradient by 5%.", "At As2, a coarser mesh of k-points changes the gradient by 22%.", "By Löwdin's projections, As1's p orbital along the axis of Vzz holds 1.28 electrons, and the two across it 1.36 each on average; As2's p orbital along the axis of Vzz holds 1.25 electrons, and the two across it 1.28 each on average. These counts move charge from anions to cations, so they compare only between sites with like neighbours, and to about 0.03 electron. In our tests an imbalance of under 0.2 electron followed the gradient poorly.", "At Ca and Mn, a coarser mesh of k-points may change the gradient by up to a quarter, or by 0.04 × 10²¹ V/m² where it is small.", "Where the asymmetry is near 1, Vzz's sign and axis say little."]}, "run_times": {"this_property": ["r²SCAN single point with electric field gradients, 2 runs (20 atoms, spin-polarised): 1.8 min (216 k-points) and 2.2 min (486 k-points) on 16 vCPUs (Intel Xeon).", "r²SCAN single point (20 atoms, 288 k-points, spin-polarised): 2.1 min on 16 vCPUs (Intel Xeon).", "Together these used 96 vCPU-minutes."]}}